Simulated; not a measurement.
{"series": "A molecule breaks one of a surface atom's bonds (the etchant: HX; the proton's relay: none; the surface: Si(100)-(2×1), with one X on each dimer atom; the site: 1; the bond: to *Si (a back bond); the atom's end groups: X; the atom's bonds to the solid: 3; the atom's replaced neighbours: 1 Ge)", "what_changes": "the halogen X", "about": "These values are gathered from the members' own records, and the series may have further members that aren't given here. A pair of members is compared in the methods that have both. The methods disagree on it if two put it in opposite orders, each by more than any stated margin, and it's otherwise too close to tell if one is within that margin. Signs are counted likewise. A percentage is null where the mean size is within the margin. Agreement between methods doesn't show that they're right.", "quantities": [{"quantity": "the barrier from the lowest earlier minimum on the surface to the saddle, in eV", "methods_and_checks": ["Plane-wave PAW DFT on slabs in VASP 6.6.1, with no zero-point terms. A learned potential proposed the structures, r²SCAN+rVV10 converged them, and any other method is a single point on those. Where 17 saddles from the same search were set against experiments, mostly for small molecules on silicon and metals, r²SCAN+rVV10's energy from the gas was off by 0.38 eV on average (70% of their mean size), and too low in 16. Against seven measured activation energies of eliminations from silanes, halodisilanes and germanes in the gas, r²SCAN+rVV10 with zero-point terms was off by 0.18 eV on average (8%), and missed our mark on the changes between like reactions (0.28 eV off, or about 100% of their mean size). On those molecules ωB97M-V (7%) and CCSD(T) (5%) met our marks. The highest step of one atom's removal didn't predict the measured activation energies of eight whole etches of Si and SiO₂, and missed our mark. Three of those, all by halogens or their atoms, had a stage for which no path to a stable product was found, and the other five were off by 0.8 eV on average (about 80%). These checks, and any counts of repeated searches, are from calculations in our DFT code, another code. The quickest 26 of 28 steps that were searched afresh in both codes had the same sort of outcome, though in one a search found only a part of the path. Their r²SCAN+rVV10 barriers and other energies differed by a mean 0.018 eV (under 2%), and by at most 0.05 eV but for two reaction energies (0.13 and 0.28 eV), whose searches probably found different products. The other 2 weren't compared. RPBE has no dispersion term, so can put a state that dispersion binds, as it does a large adsorbed molecule, far too high. The methods' agreement is therefore also counted without it. A value “on a cluster” is a hybrid's on the slab, corrected to the named method on a cluster that is cut from it, and so isn't independent of that hybrid's."], "members": [{"member": "F", "r²SCAN+rVV10": 1.55, "HSE06-D3(BJ)": 1.66, "rev-vdW-DF2": 1.48, "RPBE": 1.53, "ωB97M-V on a cluster": 1.71}, {"member": "Cl", "note": "Its own record lists a doubt.", "r²SCAN+rVV10": 1.68, "HSE06-D3(BJ)": 1.73, "rev-vdW-DF2": 1.5, "RPBE": 2.23, "ωB97M-V on a cluster": 1.84}], "agreement": {"margin": 0.03, "all methods but RPBE and ωB97M-V on a cluster": {"on_each_member's_sign": {"agree": 2, "disagree": 0}, "on_each_pair's_order": {"agree": 0, "disagree": 0, "too_close_to_tell": 1}}, "all methods": {"on_each_member's_sign": {"agree": 2, "disagree": 0}, "on_each_pair's_order": {"agree": 0, "disagree": 0, "too_close_to_tell": 1}}, "HSE06-D3(BJ) against r²SCAN+rVV10": {"on_each_member's_sign": {"agree": 2, "disagree": 0}, "on_each_pair's_order": {"agree": 1, "disagree": 0}, "mean_difference": 0.08, "mean_absolute_difference_as_percent_of_the_mean_size": 5.0, "mean_absolute_difference_in_changes_between_members_as_percent_of_their_mean_size": 46.2}, "rev-vdW-DF2 against r²SCAN+rVV10": {"on_each_member's_sign": {"agree": 2, "disagree": 0}, "on_each_pair's_order": {"agree": 0, "disagree": 0, "too_close_to_tell": 1}, "mean_difference": -0.125, "mean_absolute_difference_as_percent_of_the_mean_size": 7.7, "mean_absolute_difference_in_changes_between_members_as_percent_of_their_mean_size": 84.6}, "RPBE against r²SCAN+rVV10": {"on_each_member's_sign": {"agree": 2, "disagree": 0}, "on_each_pair's_order": {"agree": 1, "disagree": 0}, "mean_difference": 0.265, "mean_absolute_difference_as_percent_of_the_mean_size": 17.6, "mean_absolute_difference_in_changes_between_members_as_percent_of_their_mean_size": 438.5}, "ωB97M-V on a cluster against r²SCAN+rVV10": {"on_each_member's_sign": {"agree": 2, "disagree": 0}, "on_each_pair's_order": {"agree": 1, "disagree": 0}, "mean_difference": 0.16, "mean_absolute_difference_as_percent_of_the_mean_size": 9.9, "mean_absolute_difference_in_changes_between_members_as_percent_of_their_mean_size": 0.0}}}, {"quantity": "the largest rise on the whole way from the reactants to the products, any desorption included, in eV", "methods_and_checks": ["Plane-wave PAW DFT on slabs in VASP 6.6.1, with no zero-point terms. A learned potential proposed the structures, r²SCAN+rVV10 converged them, and any other method is a single point on those. Where 17 saddles from the same search were set against experiments, mostly for small molecules on silicon and metals, r²SCAN+rVV10's energy from the gas was off by 0.38 eV on average (70% of their mean size), and too low in 16. Against seven measured activation energies of eliminations from silanes, halodisilanes and germanes in the gas, r²SCAN+rVV10 with zero-point terms was off by 0.18 eV on average (8%), and missed our mark on the changes between like reactions (0.28 eV off, or about 100% of their mean size). On those molecules ωB97M-V (7%) and CCSD(T) (5%) met our marks. The highest step of one atom's removal didn't predict the measured activation energies of eight whole etches of Si and SiO₂, and missed our mark. Three of those, all by halogens or their atoms, had a stage for which no path to a stable product was found, and the other five were off by 0.8 eV on average (about 80%). These checks, and any counts of repeated searches, are from calculations in our DFT code, another code. The quickest 26 of 28 steps that were searched afresh in both codes had the same sort of outcome, though in one a search found only a part of the path. Their r²SCAN+rVV10 barriers and other energies differed by a mean 0.018 eV (under 2%), and by at most 0.05 eV but for two reaction energies (0.13 and 0.28 eV), whose searches probably found different products. The other 2 weren't compared. RPBE has no dispersion term, so can put a state that dispersion binds, as it does a large adsorbed molecule, far too high. The methods' agreement is therefore also counted without it. A value “on a cluster” is a hybrid's on the slab, corrected to the named method on a cluster that is cut from it, and so isn't independent of that hybrid's."], "members": [{"member": "F", "r²SCAN+rVV10": 1.55, "HSE06-D3(BJ)": 1.66, "rev-vdW-DF2": 1.48, "RPBE": 1.53, "ωB97M-V on a cluster": 1.71}, {"member": "Cl", "note": "Its own record lists a doubt.", "r²SCAN+rVV10": 1.68, "HSE06-D3(BJ)": 1.73, "rev-vdW-DF2": 1.5, "RPBE": 2.3, "ωB97M-V on a cluster": 1.84}], "agreement": {"margin": 0.03, "all methods but RPBE and ωB97M-V on a cluster": {"on_each_member's_sign": {"agree": 2, "disagree": 0}, "on_each_pair's_order": {"agree": 0, "disagree": 0, "too_close_to_tell": 1}}, "all methods": {"on_each_member's_sign": {"agree": 2, "disagree": 0}, "on_each_pair's_order": {"agree": 0, "disagree": 0, "too_close_to_tell": 1}}, "HSE06-D3(BJ) against r²SCAN+rVV10": {"on_each_member's_sign": {"agree": 2, "disagree": 0}, "on_each_pair's_order": {"agree": 1, "disagree": 0}, "mean_difference": 0.08, "mean_absolute_difference_as_percent_of_the_mean_size": 5.0, "mean_absolute_difference_in_changes_between_members_as_percent_of_their_mean_size": 46.2}, "rev-vdW-DF2 against r²SCAN+rVV10": {"on_each_member's_sign": {"agree": 2, "disagree": 0}, "on_each_pair's_order": {"agree": 0, "disagree": 0, "too_close_to_tell": 1}, "mean_difference": -0.125, "mean_absolute_difference_as_percent_of_the_mean_size": 7.7, "mean_absolute_difference_in_changes_between_members_as_percent_of_their_mean_size": 84.6}, "RPBE against r²SCAN+rVV10": {"on_each_member's_sign": {"agree": 2, "disagree": 0}, "on_each_pair's_order": {"agree": 1, "disagree": 0}, "mean_difference": 0.3, "mean_absolute_difference_as_percent_of_the_mean_size": 19.8, "mean_absolute_difference_in_changes_between_members_as_percent_of_their_mean_size": 492.3}, "ωB97M-V on a cluster against r²SCAN+rVV10": {"on_each_member's_sign": {"agree": 2, "disagree": 0}, "on_each_pair's_order": {"agree": 1, "disagree": 0}, "mean_difference": 0.16, "mean_absolute_difference_as_percent_of_the_mean_size": 9.9, "mean_absolute_difference_in_changes_between_members_as_percent_of_their_mean_size": 0.0}}}, {"quantity": "the saddle's energy from the gas, in eV", "methods_and_checks": ["Plane-wave PAW DFT on slabs in VASP 6.6.1, with no zero-point terms. A learned potential proposed the structures, r²SCAN+rVV10 converged them, and any other method is a single point on those. Where 17 saddles from the same search were set against experiments, mostly for small molecules on silicon and metals, r²SCAN+rVV10's energy from the gas was off by 0.38 eV on average (70% of their mean size), and too low in 16. Against seven measured activation energies of eliminations from silanes, halodisilanes and germanes in the gas, r²SCAN+rVV10 with zero-point terms was off by 0.18 eV on average (8%), and missed our mark on the changes between like reactions (0.28 eV off, or about 100% of their mean size). On those molecules ωB97M-V (7%) and CCSD(T) (5%) met our marks. The highest step of one atom's removal didn't predict the measured activation energies of eight whole etches of Si and SiO₂, and missed our mark. Three of those, all by halogens or their atoms, had a stage for which no path to a stable product was found, and the other five were off by 0.8 eV on average (about 80%). These checks, and any counts of repeated searches, are from calculations in our DFT code, another code. The quickest 26 of 28 steps that were searched afresh in both codes had the same sort of outcome, though in one a search found only a part of the path. Their r²SCAN+rVV10 barriers and other energies differed by a mean 0.018 eV (under 2%), and by at most 0.05 eV but for two reaction energies (0.13 and 0.28 eV), whose searches probably found different products. The other 2 weren't compared. RPBE has no dispersion term, so can put a state that dispersion binds, as it does a large adsorbed molecule, far too high. The methods' agreement is therefore also counted without it. A value “on a cluster” is a hybrid's on the slab, corrected to the named method on a cluster that is cut from it, and so isn't independent of that hybrid's."], "members": [{"member": "F", "r²SCAN+rVV10": 1.12, "HSE06-D3(BJ)": 1.34, "rev-vdW-DF2": 1.12, "RPBE": 1.53, "ωB97M-V on a cluster": 1.35}, {"member": "Cl", "note": "Its own record lists a doubt.", "r²SCAN+rVV10": 1.51, "HSE06-D3(BJ)": 1.57, "rev-vdW-DF2": 1.36, "RPBE": 2.3, "ωB97M-V on a cluster": 1.69}], "agreement": {"margin": 0.03, "all methods but RPBE and ωB97M-V on a cluster": {"on_each_member's_sign": {"agree": 2, "disagree": 0}, "on_each_pair's_order": {"agree": 1, "disagree": 0}}, "all methods": {"on_each_member's_sign": {"agree": 2, "disagree": 0}, "on_each_pair's_order": {"agree": 1, "disagree": 0}}, "HSE06-D3(BJ) against r²SCAN+rVV10": {"on_each_member's_sign": {"agree": 2, "disagree": 0}, "on_each_pair's_order": {"agree": 1, "disagree": 0}, "mean_difference": 0.14, "mean_absolute_difference_as_percent_of_the_mean_size": 10.6, "mean_absolute_difference_in_changes_between_members_as_percent_of_their_mean_size": 41.0}, "rev-vdW-DF2 against r²SCAN+rVV10": {"on_each_member's_sign": {"agree": 2, "disagree": 0}, "on_each_pair's_order": {"agree": 1, "disagree": 0}, "mean_difference": -0.075, "mean_absolute_difference_as_percent_of_the_mean_size": 5.7, "mean_absolute_difference_in_changes_between_members_as_percent_of_their_mean_size": 38.5}, "RPBE against r²SCAN+rVV10": {"on_each_member's_sign": {"agree": 2, "disagree": 0}, "on_each_pair's_order": {"agree": 1, "disagree": 0}, "mean_difference": 0.6, "mean_absolute_difference_as_percent_of_the_mean_size": 45.6, "mean_absolute_difference_in_changes_between_members_as_percent_of_their_mean_size": 97.4}, "ωB97M-V on a cluster against r²SCAN+rVV10": {"on_each_member's_sign": {"agree": 2, "disagree": 0}, "on_each_pair's_order": {"agree": 1, "disagree": 0}, "mean_difference": 0.205, "mean_absolute_difference_as_percent_of_the_mean_size": 15.6, "mean_absolute_difference_in_changes_between_members_as_percent_of_their_mean_size": 12.8}}}, {"quantity": "the adsorption energy, in eV", "methods_and_checks": ["Plane-wave PAW DFT on slabs in VASP 6.6.1, with no zero-point terms. A learned potential proposed the structures, r²SCAN+rVV10 converged them, and any other method is a single point on those. Where 17 saddles from the same search were set against experiments, mostly for small molecules on silicon and metals, r²SCAN+rVV10's energy from the gas was off by 0.38 eV on average (70% of their mean size), and too low in 16. Against seven measured activation energies of eliminations from silanes, halodisilanes and germanes in the gas, r²SCAN+rVV10 with zero-point terms was off by 0.18 eV on average (8%), and missed our mark on the changes between like reactions (0.28 eV off, or about 100% of their mean size). On those molecules ωB97M-V (7%) and CCSD(T) (5%) met our marks. The highest step of one atom's removal didn't predict the measured activation energies of eight whole etches of Si and SiO₂, and missed our mark. Three of those, all by halogens or their atoms, had a stage for which no path to a stable product was found, and the other five were off by 0.8 eV on average (about 80%). These checks, and any counts of repeated searches, are from calculations in our DFT code, another code. The quickest 26 of 28 steps that were searched afresh in both codes had the same sort of outcome, though in one a search found only a part of the path. Their r²SCAN+rVV10 barriers and other energies differed by a mean 0.018 eV (under 2%), and by at most 0.05 eV but for two reaction energies (0.13 and 0.28 eV), whose searches probably found different products. The other 2 weren't compared. RPBE has no dispersion term, so can put a state that dispersion binds, as it does a large adsorbed molecule, far too high. The methods' agreement is therefore also counted without it. A value “on a cluster” is a hybrid's on the slab, corrected to the named method on a cluster that is cut from it, and so isn't independent of that hybrid's."], "members": [{"member": "F", "r²SCAN+rVV10": -0.43, "HSE06-D3(BJ)": -0.32, "rev-vdW-DF2": -0.36, "RPBE": -0.01, "ωB97M-V on a cluster": -0.36}, {"member": "Cl", "note": "Its own record lists a doubt.", "r²SCAN+rVV10": -0.17, "HSE06-D3(BJ)": -0.17, "rev-vdW-DF2": -0.14, "RPBE": 0.07, "ωB97M-V on a cluster": -0.15}], "agreement": {"margin": 0.03, "all methods but RPBE and ωB97M-V on a cluster": {"on_each_member's_sign": {"agree": 2, "disagree": 0}, "on_each_pair's_order": {"agree": 1, "disagree": 0}}, "all methods": {"on_each_member's_sign": {"agree": 0, "disagree": 1, "too_close_to_tell": 1}, "on_each_pair's_order": {"agree": 1, "disagree": 0}}, "HSE06-D3(BJ) against r²SCAN+rVV10": {"on_each_member's_sign": {"agree": 2, "disagree": 0}, "on_each_pair's_order": {"agree": 1, "disagree": 0}, "mean_difference": 0.055, "mean_absolute_difference_as_percent_of_the_mean_size": 18.3, "mean_absolute_difference_in_changes_between_members_as_percent_of_their_mean_size": 42.3}, "rev-vdW-DF2 against r²SCAN+rVV10": {"on_each_member's_sign": {"agree": 2, "disagree": 0}, "on_each_pair's_order": {"agree": 1, "disagree": 0}, "mean_difference": 0.05, "mean_absolute_difference_as_percent_of_the_mean_size": 16.7, "mean_absolute_difference_in_changes_between_members_as_percent_of_their_mean_size": 15.4}, "RPBE against r²SCAN+rVV10": {"on_each_member's_sign": {"agree": 0, "disagree": 1, "too_close_to_tell": 1}, "on_each_pair's_order": {"agree": 1, "disagree": 0}, "mean_difference": 0.33, "mean_absolute_difference_as_percent_of_the_mean_size": 110.0, "mean_absolute_difference_in_changes_between_members_as_percent_of_their_mean_size": 69.2}, "ωB97M-V on a cluster against r²SCAN+rVV10": {"on_each_member's_sign": {"agree": 2, "disagree": 0}, "on_each_pair's_order": {"agree": 1, "disagree": 0}, "mean_difference": 0.045, "mean_absolute_difference_as_percent_of_the_mean_size": 15.0, "mean_absolute_difference_in_changes_between_members_as_percent_of_their_mean_size": 19.2}}}, {"quantity": "the reaction energy, in eV", "methods_and_checks": ["Plane-wave PAW DFT on slabs in VASP 6.6.1, with no zero-point terms. A learned potential proposed the structures, r²SCAN+rVV10 converged them, and any other method is a single point on those. Where 17 saddles from the same search were set against experiments, mostly for small molecules on silicon and metals, r²SCAN+rVV10's energy from the gas was off by 0.38 eV on average (70% of their mean size), and too low in 16. Against seven measured activation energies of eliminations from silanes, halodisilanes and germanes in the gas, r²SCAN+rVV10 with zero-point terms was off by 0.18 eV on average (8%), and missed our mark on the changes between like reactions (0.28 eV off, or about 100% of their mean size). On those molecules ωB97M-V (7%) and CCSD(T) (5%) met our marks. The highest step of one atom's removal didn't predict the measured activation energies of eight whole etches of Si and SiO₂, and missed our mark. Three of those, all by halogens or their atoms, had a stage for which no path to a stable product was found, and the other five were off by 0.8 eV on average (about 80%). These checks, and any counts of repeated searches, are from calculations in our DFT code, another code. The quickest 26 of 28 steps that were searched afresh in both codes had the same sort of outcome, though in one a search found only a part of the path. Their r²SCAN+rVV10 barriers and other energies differed by a mean 0.018 eV (under 2%), and by at most 0.05 eV but for two reaction energies (0.13 and 0.28 eV), whose searches probably found different products. The other 2 weren't compared. RPBE has no dispersion term, so can put a state that dispersion binds, as it does a large adsorbed molecule, far too high. The methods' agreement is therefore also counted without it. A value “on a cluster” is a hybrid's on the slab, corrected to the named method on a cluster that is cut from it, and so isn't independent of that hybrid's."], "members": [{"member": "F", "r²SCAN+rVV10": -0.85, "HSE06-D3(BJ)": -0.59, "rev-vdW-DF2": -0.7, "RPBE": -0.31, "ωB97M-V on a cluster": -0.8}, {"member": "Cl", "note": "Its own record lists a doubt.", "r²SCAN+rVV10": 0.09, "HSE06-D3(BJ)": 0.17, "rev-vdW-DF2": 0.08, "RPBE": 0.9, "ωB97M-V on a cluster": 0.06}], "agreement": {"margin": 0.03, "all methods but RPBE and ωB97M-V on a cluster": {"on_each_member's_sign": {"agree": 2, "disagree": 0}, "on_each_pair's_order": {"agree": 1, "disagree": 0}}, "all methods": {"on_each_member's_sign": {"agree": 2, "disagree": 0}, "on_each_pair's_order": {"agree": 1, "disagree": 0}}, "HSE06-D3(BJ) against r²SCAN+rVV10": {"on_each_member's_sign": {"agree": 2, "disagree": 0}, "on_each_pair's_order": {"agree": 1, "disagree": 0}, "mean_difference": 0.17, "mean_absolute_difference_as_percent_of_the_mean_size": 36.2, "mean_absolute_difference_in_changes_between_members_as_percent_of_their_mean_size": 19.1}, "rev-vdW-DF2 against r²SCAN+rVV10": {"on_each_member's_sign": {"agree": 2, "disagree": 0}, "on_each_pair's_order": {"agree": 1, "disagree": 0}, "mean_difference": 0.07, "mean_absolute_difference_as_percent_of_the_mean_size": 17.0, "mean_absolute_difference_in_changes_between_members_as_percent_of_their_mean_size": 17.0}, "RPBE against r²SCAN+rVV10": {"on_each_member's_sign": {"agree": 2, "disagree": 0}, "on_each_pair's_order": {"agree": 1, "disagree": 0}, "mean_difference": 0.675, "mean_absolute_difference_as_percent_of_the_mean_size": 143.6, "mean_absolute_difference_in_changes_between_members_as_percent_of_their_mean_size": 28.7}, "ωB97M-V on a cluster against r²SCAN+rVV10": {"on_each_member's_sign": {"agree": 2, "disagree": 0}, "on_each_pair's_order": {"agree": 1, "disagree": 0}, "mean_difference": 0.01, "mean_absolute_difference_as_percent_of_the_mean_size": 8.5, "mean_absolute_difference_in_changes_between_members_as_percent_of_their_mean_size": 8.5}}}]}